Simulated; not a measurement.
{"formula": "NiPd4Zn5", "space_group": "P4/mmm", "property": "relaxed structure and formation energy", "method": {"name": "r²SCAN", "program": "dft", "known_error": "On alloys and other crystals with few anions or none in our tests, it missed measured formation enthalpies by 0.05 eV per atom and volumes by 1.5% on average. Its competing phases and elements may have used any of our builds. Put on one zero, their energies agreed within 0.13 meV per atom in nine of ten, but about one magnetic run in fifty ended in another state."}, "notes": ["A learned potential took the relaxation's first steps, and DFT finished it. No distortion of lower symmetry was looked for, except any that an order of spins or orbitals brings, so the crystal may be unstable against one.", "The hull is built from a list of measured and predicted phases of these elements, in the same method. Most of those were relaxed by a learned potential and then loosely by DFT, which in a few left the potential's cell as it was.", "In our tests the cohesive energies of 22 transition metals missed by 0.4 eV per atom on average, and a compound carries its elements' errors in proportion.", "The states at the Fermi level are averaged over about 0.1 eV.", "A label such as Pd1 counts that element's sites, in the structure's order.", "The formation energy is relative to ferromagnetic fcc Ni, fcc Pd (ferromagnetic in r²SCAN, unlike the real metal; the moments lower that metal by about 10 meV per Pd atom) and hcp Zn.", "Our list of phases has no other structure of this formula, so none was compared."], "caution": "Some of these results are doubtful; see the notes after them.", "values": {"formation_energy_eV_per_atom": -0.51, "energy_above_hull_meV_per_atom": 17, "cohesive_energy_eV_per_atom": 3.35, "band_gap_eV": 0.0, "states_at_fermi_level_per_eV_per_atom": 0.33, "unenhanced_sommerfeld_coefficient_mJ_per_K2_per_mol_of_atoms": 0.77, "density_g_per_cm3": 10.01, "volume_Å3_per_atom": 13.46, "magnetic_order": "none", "dimensions_of_bonding": 3, "is_polar": false, "nearest_neighbours_Å": {"Ni–Zn": 2.51, "Pd–Zn": 2.62}, "neighbours": {"Ni": "8 Zn at 2.51 Å and 2 Pd at 2.78 Å", "Pd1": "8 Zn at 2.62 Å, 1 Ni at 2.78 Å and 5 Pd (1 at 2.97 and 4 at 3.05 Å)", "Pd2": "8 Zn at 2.62 Å and 6 Pd (2 at 2.97 and 4 at 3.05 Å)", "Zn1": "8 Pd at 2.62 Å and 6 Zn (2 at 2.98 and 4 at 3.05 Å)", "Zn2": "4 Ni at 2.51 Å, 6 Zn (1 at 2.58, 1 at 2.97 and 4 at 3.05 Å) and 4 Pd at 2.62 Å", "Zn3": "8 Pd at 2.62 Å and 6 Zn (1 at 2.97, 1 at 2.98 and 4 at 3.05 Å)"}, "shortest_distances_of_other_pairs_Å": {"Ni–Ni": 3.05}, "lowest_mixture_of_other_formulas": [{"formula": "PdZn", "space_group": "P4/mmm", "share_of_atoms": 0.8, "formation_energy_eV_per_atom": -0.596, "structure_is_from": "the Materials Project"}, {"formula": "NiZn", "space_group": "P4/mmm", "share_of_atoms": 0.2, "formation_energy_eV_per_atom": -0.254, "structure_is_from": "the Materials Project"}], "energy_above_that_mixture_meV_per_atom": 17}, "structure": {"cell": {"a": 3.05, "c": 14.474}, "sites": [["Ni", "1a", 0, 0, 0], ["Pd", "2g", 0, 0, 0.1922], ["Pd", "2g", 0, 0, 0.3975], ["Zn", "1d", 0.5, 0.5, 0.5], ["Zn", "2h", 0.5, 0.5, 0.0892], ["Zn", "2h", 0.5, 0.5, 0.2944]], "relaxed_in": "r²SCAN", "before_relaxation": {"source": "a calculated one from the Alexandria database", "space_group": "P4/mmm", "cell": {"a": 3.095, "c": 14.668}, "sites": [["Ni", "1a", 0, 0, 0], ["Pd", "2g", 0, 0, 0.1926], ["Pd", "2g", 0, 0, 0.3976], ["Zn", "1d", 0.5, 0.5, 0.5], ["Zn", "2h", 0.5, 0.5, 0.0901], ["Zn", "2h", 0.5, 0.5, 0.2951]]}}, "notes_on_the_results": {"notes": ["In a separate calculation of its elastic constants at 0 K, a strain lowered the structure's energy, so it came out mechanically unstable. These values are for it undistorted.", "The relaxed crystal is itself among the listed phases, one from Alexandria.", "No lower state came from starting with parallel or opposed spins."]}, "run_times": {"relaxation_and_ground_state": ["The learned potential PET-OMat, first guess at the structure, which DFT may not use (10 atoms): 10 s on 4 vCPUs (AMD EPYC).", "r²SCAN single point, 9 runs: from 9 s (10 atoms, 256 k-points, light settings) to 36 s (20 atoms, 128 k-points, spin-polarised, light settings) on 4 vCPUs (AMD EPYC), summing to 3.0 min.", "r²SCAN single point (20 atoms, 128 k-points, spin-polarised, light settings): 15 s on 16 vCPUs (AMD EPYC).", "r²SCAN relaxation (10 atoms, 288 k-points, 6 steps): 22 s on 4 vCPUs (AMD EPYC).", "r²SCAN relaxation (10 atoms, 676 k-points, 4 steps): 12 s on 16 vCPUs (AMD EPYC).", "r²SCAN single point with band energies (10 atoms, 324 k-points, bands at 169 k-points): 10 s on 16 vCPUs (AMD EPYC).", "Together these used 24 vCPU-minutes."]}}